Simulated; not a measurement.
{"formula": "Ca2MnO3", "space_group": "P-3m1", "property": "magnetic ground state among collinear orders", "method": {"name": "r²SCAN+U (U = 1.7 eV on Mn)", "program": "dft", "known_error": "On oxides and halides with a U in our tests, it told rightly whether a magnet has a net moment or is an antiferromagnet in 158 of 184, missed measured ordered moments by 0.3 μB on average, and gave an order to 10 of 11 that really have none. Its competing phases and elements may have used one too. Put on one zero, their energies agreed within 0.13 meV per atom in nine of ten, but about one magnetic run in fifty ended in another state."}, "notes": ["The moments are spins alone, and a site's is that within a sphere whose radius is about 0.4 of its atom's shortest bond.", "A label such as O2 counts that element's sites, in the structure's order.", "In our tests on oxides of divalent Mn or Ni, the gap in r²SCAN with a U was mostly too narrow, by up to 1.8 eV.", "The nearest spins form triangles, whose three spins can't all be opposed. So a non-collinear order, which this search leaves out, may be lower."], "caution": "Some of these results are doubtful; see the notes after them.", "structure": {"cell": {"a": 3.316, "c": 8.039}, "sites": [["Ca", "2d", "1/3", "2/3", 0.3256], ["Mn", "1a", 0, 0, 0], ["O", "1b", 0, 0, 0.5], ["O", "2d", "1/3", "2/3", 0.8456]], "relaxed_in": "r²SCAN+U (U = 1.7 eV on Mn)", "starting_structure": "a calculated one from the Open Quantum Materials Database"}, "values": {"magnetic_order": "antiferromagnetic", "kind_of_order_is_decided_in_this_method": true, "net_moment_μB_per_formula_unit": 0.0, "site_moments_μB": {"Mn": [4.32, -4.32], "O2": [0.03, -0.03]}, "list_of_orders": [{"order": "the ground state's order (spins opposed in 2/3 of the Mn–Mn pairs at 3.32 Å, 1/3 at 5.75 Å and none at 8.03 Å)", "energy_meV_per_magnetic_atom": -6.2}, {"order": "spins opposed in 2/3 of the Mn–Mn pairs at 3.32 Å, 2/3 at 5.75 Å and all at 8.03 Å", "energy_meV_per_magnetic_atom": -5.9}, {"order": "spins opposed in 2/3 of the Mn–Mn pairs at 3.32 Å, 2/3 at 5.75 Å and none at 8.03 Å", "energy_meV_per_magnetic_atom": -5.9}, {"order": "spins opposed in 1/3 of the Mn–Mn pairs at 3.32 Å, 2/3 at 5.75 Å and none at 8.03 Å", "energy_meV_per_magnetic_atom": -3.2}, {"order": "parallel spins", "energy_meV_per_magnetic_atom": 0}]}, "ground_state": {"method": "r²SCAN+U", "program": "dft", "energy_above_hull_meV_per_atom": 20}, "notes_on_the_results": {"notes": ["By their coarse meshes of k-points, the list's energies can be several meV off.", "Spins are opposed in 2/3 of the Mn–Mn pairs at 3.32 Å. The spins form (110) layers 1.7 Å apart, two up and two down.", "This is the lowest state found from six collinear starts. The list's distances and energies, per Mn, are from rougher runs with fewer k-points, on the structure relaxed from parallel spins. With the two compared states relaxed and with the full k-points, this state lies 6.7 meV per Mn below parallel spins. The list leaves out further states, from −0.1 up.", "In its magnetic order, a distortion shifts atoms by up to 0.02 Å, which is averaged out in the structure that is given."]}}